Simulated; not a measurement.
{"formula": "NiRh2InC", "space_group": "P4/mmm", "property": "plasma frequency and Fermi velocity", "method": {"name": "r²SCAN", "program": "The DFT code and BoltzTraP2 26.3.1", "known_error": "In our tests on 28 metals, its plasma frequencies missed the measured ones by 13% in the median and were mostly too high, most of all in the magnets Fe and FeSn, at 1.7 and 2.6 times the measured."}, "notes": ["BoltzTraP2 interpolated the bands from 294 irreducible k-points. The sums over the Fermi surface are at 300 K, without spin–orbit coupling. The plasma frequency is Drude's, unscreened. All electrons are taken to have one mean free path λ, which isn't calculated. Correlations that make electrons heavier are left out."], "values": {"plasma_frequency_eV": 3.39, "rms_fermi_velocity_1e5_m_per_s": 2.99, "resistivity_times_mean_free_path_1e-16_ohm_m2": 14.2, "lowest_plasma_frequency_eV": 3.25, "highest_plasma_frequency_eV": 3.64, "resistivity_times_mean_free_path_along_best_axis_1e-16_ohm_m2": 12.9, "resistivity_times_mean_free_path_along_worst_axis_1e-16_ohm_m2": 14.9}, "structure": {"cell": {"a": 4.074, "c": 3.886}, "sites": [["Ni", "1a", 0, 0, 0], ["Rh", "2e", 0, 0.5, 0.5], ["In", "1c", 0.5, 0.5, 0], ["C", "1b", 0, 0, 0.5]], "relaxed_in": "r²SCAN", "starting_structure": "a calculated one from the Alexandria database"}, "ground_state": {"method": "r²SCAN", "program": "dft", "energy_above_hull_meV_per_atom": 87, "magnetic_order": "none"}, "notes_on_the_results": {"notes": ["The plasma frequency is 3.25 eV in the ab plane and 3.64 along c, with a root mean square of 3.39. On their own k-mesh, these sums have 0.64 states per eV and atom at the Fermi level.", "The resistivity times λ is 14.9 × 10⁻¹⁶ Ω m² in the ab plane and 12.9 along c, with a harmonic mean of 14.2."]}, "run_times": {"this_property": ["r²SCAN single point with band energies, 3 runs (5 atoms, 686 k-points): from 10 s (bands at 115 k-points) to 17 s (bands at 320 k-points) on 4 vCPUs (AMD EPYC), summing to 42 s.", "BoltzTraP2, band interpolation and Boltzmann transport, 2 runs (5 atoms, 3 bands): 3 s (115 irreducible k-points) and 4 s (294 irreducible k-points) on 4 vCPUs (Intel Xeon).", "Together these used 3.3 vCPU-minutes."]}}